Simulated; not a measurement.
{"title": "On HfF₄(100), TiCl₄ hands one Cl to one Hf atom, and leaves with one of the surface's halogen atoms", "sort": "barrier of a ligand exchange", "process": "A model of a step in thermal atomic layer etching. Materials and reagents are varied systematically, so this pair needn't be a known or workable etch.", "equation": "F* + TiCl₄ → Cl* + TiFCl₃", "notation": "A star marks what is bound to the surface. Each gas is the one written molecule, though some would condense or form dimers, as those of Al and Ga do strongly.", "surface": "HfF₄(100). The reacting atom is one of the top Hf atoms, chosen for its low coordination. It starts with 6 F as neighbours, of which 1 F is terminal. Only paths that hand the ligand to that atom were searched.", "series": [{"series": "On fluorides and fluorinated surfaces, TiCl₄ hands one Cl to a metal atom, and leaves with one of the surface's halogen atoms", "what_changes": "the surface", "here": "HfF₄(100)"}, {"series": "On surfaces of HfF₄, TiCl₄ hands one Cl to a metal atom, and leaves with one of the surface's halogen atoms", "what_changes": "the face or the site", "here": "HfF₄(100)"}, {"series": "On HfF₄(100), a reagent hands one Cl to one Hf atom, and leaves with one of the surface's halogen atoms", "what_changes": "the reagent", "here": "TiCl₄"}, {"series": "On HfF₄(100), MCl₄ hands one Cl to one Hf atom, and leaves with one of the surface's halogen atoms", "what_changes": "the central atom M", "here": "Ti"}, {"series": "On HfF₄(100), TiCl₄ hands one Cl after another to one Hf atom", "what_changes": "the number that the atom has already", "here": 0}, {"series": "On HfF₄(100), TiL₄ hands one L to one Hf atom, and leaves with one of the surface's halogen atoms", "what_changes": "the ligand L", "here": "Cl"}], "method": {"slab": "The slab was cut from the crystal, at r²SCAN+rVV10's lattice, as a stoichiometric and nonpolar one whose ending the learned potential PET-MAD chose. Both its sides were relaxed in r²SCAN+rVV10 before its lowest atoms were held. For this record DFT relaxed all but the 54 held atoms of the slab's 160 (Hf₃₂F₁₂₈), in a periodic cell of 12.51 by 12.51 Å at 104° (1.52 nm²) that is 30 Å high.", "dft": "Plane-wave PAW DFT, with a cutoff of 570 eV (around which the plane waves fade out), the Γ point alone, Gaussian smearing of 0.02 eV and a dipole correction. Each gas is one molecule in a box, at the same cutoff. Structures were converged on r²SCAN+rVV10's own forces, to 0.03 eV/Å unless a doubt says otherwise, by our optimiser, in which a learned potential only chooses the next point. Each energy is then a single point with a search for lower electronic states, magnetic ones included. The values in HSE06-D3(BJ), rev-vdW-DF2, RPBE and ωB97M-V are such single points on r²SCAN+rVV10's structures, and not those methods' own minima or saddles. RPBE has no dispersion term, so can put a state that dispersion binds, as it does a large adsorbed molecule, far too high.", "search": "Paths were searched with the potential PET-MAD (PET-MAD-S 1.6, learned from r²SCAN without spin), with D3(BJ) added. From 60 choices of reacting atoms it relaxed 213 poses with the bonds half made, tried to climb from 35 of them to saddles, and drove the bonds from 20 other starts, and found 19 paths, repeats included. The choices were of these sorts: Ti goes to a terminal F of the same Hf atom; Ti goes to a terminal F that isn't bonded to that Hf atom; Ti goes to a bridging F of the same Hf atom; Ti goes to a bridging F that isn't bonded to that Hf atom. 6 of the lowest paths were then tried in DFT. The record gives one that runs downhill from the gas if there is one, and otherwise the lowest, preferring those without side reactions. Each saddle has a negative curvature in DFT, and was followed down on both sides. A lower path, or another reaction altogether, may exist. Any barrier between the gas and the path's start wasn't searched for in DFT. Where a path's products lie above its saddle, it was ranked mostly by their energy in the potential. The potential also searched for deeper bound states, from about 30 starts in which the ligand had already passed. In r²SCAN+rVV10, none had a rise to the products over 0.1 eV above the path's largest.", "zero_point_terms": "They are harmonic, from the vibrations of 12 atoms at and around the reacting bonds, with all the others held.", "warnings": "The optimiser's points go through the program's interface for dynamics, which can warn of a trajectory's energy whenever the search jumps to an unrelated structure. A real change of electronic state at a given structure shows against its single point, and is then listed as a doubt."}, "known_errors": ["This sort missed our check against the temperatures at which chlorosilanes begin to exchange Cl for F on fluoride powders, which tests only an order. Over 14 cases, the path's highest point over the free reagent in r²SCAN+rVV10 put 16 of 22 like pairs (73%) in the measured order, where the mark was 75% and chance gives 50%. No other reagent or sort of surface was tested. Si(CH₃)₄, which doesn't react, lay above SiCl₄ on 5 of the 5 fluorides that have both values, where the mark was 5 of 6. No single step's measured barrier was found.", "A search with twice the effort and another seed led DFT to a highest saddle or a product over 0.1 eV lower in 8 of 28 repeated cases (by up to 1.19 eV), and to another sort of outcome in 3. On bare oxides alone, it found a lower one in 4 of 7. A finer k-mesh changed 14 cases' energies by 0.003 eV on average (0.4% of their mean size), and by at most 0.01.", "Molecules and crystals passed our check of the changes between like cases, against measured or tabulated enthalpies, which include the vibrations that these energies lack. r²SCAN+rVV10's mean errors, with their shares of the enthalpies' mean size, were 0.17 eV (5%) for 19 sublimations of halides, 0.10 eV (9%) for 13 gaseous dimers and adducts, 0.31 eV (33%) for 9 gas reactions that each exchange two to four F for Cl (half of it from InF₃ alone) and 0.33 eV (35%) for 4 reactions that form gaseous acetylacetonates. In the first two groups its values mostly lie above the enthalpies. On r²SCAN+rVV10's structures the four shares were 4, 8, 50 and 52% in HSE06-D3(BJ); 11, 10, 39 and 46% in rev-vdW-DF2; 43, 42, 41 and 53% in RPBE; 4, 5, 35 and 24% in ωB97M-V.", "Energies are electronic ones, extrapolated to no smearing, with no zero-point, thermal or entropy terms and no spin–orbit coupling. They hold for this slab and coverage, and the slab's size wasn't varied for this case."], "doubts": ["Some of these results are doubtful; see the notes after them."], "reacting_bonds": {"site_and_mechanism": "Ti goes to a terminal F of the same Hf atom", "bonds_to_form": ["Cl164–Hf30", "Ti161–F148"], "bonds_to_break": ["Ti161–Cl164"], "bonds_free_to_break_or_stay": ["F148–Hf30"]}, "outcome": "One saddle was found on the path. The step's largest rise is from the path's start to the products apart.", "values": [{"quantity": "barrier", "definition": "The energy of the saddle less that of the path's start.", "eV": {"r²SCAN+rVV10": 0.44, "HSE06-D3(BJ)": 0.41, "rev-vdW-DF2": 0.35, "RPBE": 0.26, "ωB97M-V": 0.4}, "agreement": "The slab's 4 methods with dispersion span 0.09 eV, or 20% of r²SCAN+rVV10's value.", "zero_point_term_to_add_eV": {"r²SCAN+rVV10": -0.01}}, {"quantity": "saddle's energy from the gas", "definition": "The energy of the saddle less that of the reactants apart. It's negative where the saddle lies below the gas's level.", "eV": {"r²SCAN+rVV10": -0.6, "HSE06-D3(BJ)": -0.57, "rev-vdW-DF2": -0.25, "RPBE": 0.96, "ωB97M-V": -0.63}, "agreement": "The slab's 4 methods with dispersion agree on the sign, and span 0.38 eV, or 63% of r²SCAN+rVV10's value. RPBE, without dispersion, has the opposite sign to r²SCAN+rVV10.", "zero_point_term_to_add_eV": {"r²SCAN+rVV10": 0.03}}, {"quantity": "reverse barrier", "definition": "The energy of the saddle less that of the path's end.", "eV": {"r²SCAN+rVV10": 0.08, "HSE06-D3(BJ)": 0.06, "rev-vdW-DF2": 0.06, "RPBE": 0.03, "ωB97M-V": 0.08}, "agreement": "The slab's 4 methods with dispersion span 0.02 eV.", "zero_point_term_to_add_eV": {"r²SCAN+rVV10": 0.0}}, {"quantity": "largest rise", "definition": "Each method's own largest rise from one state to a later one, between the reactants and the products, among the states that it calculated. In r²SCAN+rVV10 it's from the path's start to the products apart.", "eV": {"r²SCAN+rVV10": 1.07, "HSE06-D3(BJ)": 0.98, "rev-vdW-DF2": 0.64, "RPBE": 0.96, "ωB97M-V": 1.01}, "agreement": "The slab's 4 methods with dispersion span 0.43 eV, or 40% of r²SCAN+rVV10's value.", "zero_point_term_to_add_eV": {"r²SCAN+rVV10": -0.05}}, {"quantity": "adsorption energy", "definition": "The energy of the path's start less that of the reactants apart. It's negative where the gas binds. That state is a chemically bound adduct, with Ti161–F148 formed. Only places near the reacting sites were searched.", "eV": {"r²SCAN+rVV10": -1.04, "HSE06-D3(BJ)": -0.97, "rev-vdW-DF2": -0.6, "RPBE": 0.7, "ωB97M-V": -1.02}, "agreement": "The slab's 4 methods with dispersion agree on the sign, and span 0.44 eV, or 42% of r²SCAN+rVV10's value. RPBE, without dispersion, has the opposite sign to r²SCAN+rVV10.", "zero_point_term_to_add_eV": {"r²SCAN+rVV10": 0.05}}, {"quantity": "reaction energy", "definition": "The energy of the products apart less that of the reactants apart. It's negative where the step releases energy. The surface after was relaxed from this path's end, and may not be in its lowest form.", "eV": {"r²SCAN+rVV10": 0.02, "HSE06-D3(BJ)": 0.01, "rev-vdW-DF2": 0.05, "RPBE": 0.11, "ωB97M-V": -0.02}, "agreement": "The slab's 4 methods with dispersion lie on both sides of zero, and span 0.07 eV.", "zero_point_term_to_add_eV": {"r²SCAN+rVV10": 0.0}}, {"quantity": "reaction energy before anything leaves", "definition": "The energy of the path's end less that of the reactants apart.", "eV": {"r²SCAN+rVV10": -0.68, "HSE06-D3(BJ)": -0.62, "rev-vdW-DF2": -0.3, "RPBE": 0.93, "ωB97M-V": -0.7}, "agreement": "The slab's 4 methods with dispersion agree on the sign, and span 0.40 eV, or 59% of r²SCAN+rVV10's value. RPBE, without dispersion, has the opposite sign to r²SCAN+rVV10.", "zero_point_term_to_add_eV": {"r²SCAN+rVV10": 0.04}}, {"quantity": "desorption energy of what leaves", "definition": "The energy of the products apart less that of the path's end. It includes the surface's relaxation afterwards, and no barrier to it was searched for.", "eV": {"r²SCAN+rVV10": 0.7, "HSE06-D3(BJ)": 0.63, "rev-vdW-DF2": 0.35, "RPBE": -0.82, "ωB97M-V": 0.69}, "agreement": "The slab's 4 methods with dispersion agree on the sign, and span 0.35 eV, or 50% of r²SCAN+rVV10's value. RPBE, without dispersion, has the opposite sign to r²SCAN+rVV10.", "zero_point_term_to_add_eV": {"r²SCAN+rVV10": -0.03}}], "rate_constants": {"about": "log₁₀ of rates in s⁻¹ over one saddle at one site, by harmonic transition-state theory. Each takes its method's energies, and r²SCAN+rVV10's quantum vibrations of the atoms that the zero-point terms cover, with those under 50 cm⁻¹ raised to that. The spread is that of the methods with dispersion. It isn't the whole error, since tunnelling, other paths, anharmonic motion and the other atoms' entropy are left out. None is given where a barrier is too low for the theory, or from a molecule that the method binds by under 3kT. They haven't been checked against measurements, and aren't rates of growth or etching.", "tables": [{"of": "From the gas over the saddle. It's for a free site and an ideal gas at 1 Torr, and holds while adsorbed molecules mostly desorb again. None is given where they would mostly fill the site. The products lie above this saddle, so the whole step can be far slower.", "rates": [{"celsius": 150, "log10_per_second": {"r²SCAN+rVV10": null, "HSE06-D3(BJ)": null, "rev-vdW-DF2": 2.0, "RPBE": -12.3, "ωB97M-V": null}}, {"celsius": 250, "log10_per_second": {"r²SCAN+rVV10": null, "HSE06-D3(BJ)": null, "rev-vdW-DF2": 1.6, "RPBE": -10.0, "ωB97M-V": null}}, {"celsius": 350, "log10_per_second": {"r²SCAN+rVV10": 4.3, "HSE06-D3(BJ)": 4.0, "rev-vdW-DF2": 1.4, "RPBE": -8.3, "ωB97M-V": 4.5}, "spread_in_decades": 3.1}]}, {"of": "From the path's start over the saddle. The molecule can desorb instead, so this doesn't rank gases by how readily they react. The products lie above this saddle, so the whole step can be far slower.", "rates": [{"celsius": 150, "log10_per_second": {"r²SCAN+rVV10": 7.8, "HSE06-D3(BJ)": 8.1, "rev-vdW-DF2": 8.8, "RPBE": null, "ωB97M-V": 8.2}, "spread_in_decades": 1.0}, {"celsius": 250, "log10_per_second": {"r²SCAN+rVV10": 8.8, "HSE06-D3(BJ)": 9.0, "rev-vdW-DF2": 9.6, "RPBE": null, "ωB97M-V": 9.1}, "spread_in_decades": 0.8}, {"celsius": 350, "log10_per_second": {"r²SCAN+rVV10": 9.4, "HSE06-D3(BJ)": 9.7, "rev-vdW-DF2": 10.1, "RPBE": null, "ωB97M-V": 9.8}, "spread_in_decades": 0.7}]}, {"of": "Backwards from the path's end over the saddle. The molecule can desorb instead, so this doesn't rank gases by how readily they react.", "rates": [{"celsius": 150, "log10_per_second": {"r²SCAN+rVV10": 11.6, "HSE06-D3(BJ)": 11.8, "rev-vdW-DF2": 11.8, "RPBE": null, "ωB97M-V": 11.6}, "spread_in_decades": 0.2}, {"celsius": 250, "log10_per_second": {"r²SCAN+rVV10": 11.8, "HSE06-D3(BJ)": 11.9, "rev-vdW-DF2": 11.9, "RPBE": null, "ωB97M-V": 11.7}, "spread_in_decades": 0.2}, {"celsius": 350, "log10_per_second": {"r²SCAN+rVV10": 11.9, "HSE06-D3(BJ)": 12.0, "rev-vdW-DF2": 12.0, "RPBE": null, "ωB97M-V": 11.9}, "spread_in_decades": 0.1}]}]}, "notes": ["The bond Ti161–F148 is already made at the path's start, so the reagent is chemically bound there, and any barrier to that bond's forming is unknown."], "states": {"about": "All of these are r²SCAN+rVV10's, unless a key names another method. An atom's number is its place in the cell, and a bonded neighbour is any atom within about 1.3 times the sum of the covalent radii, which at a saddle can be a mere contact. Energies count from the surface before the step, with any arriving gas far away. An imaginary wavenumber is from DFT's curvature along a direction that the optimiser's model gave, so its size is a lower limit. A slab's gap and edges are those of the whole thin slab at its k-points, surface states and underside included, so they aren't the material's own. Where a molecule has no bound empty level, its LUMO is a state of its box. The dipole is the whole cell's, and is positive where its positive end is on top.", "in_order": [{"state": "the surface before the step", "is": "a minimum", "lengths_Å": {"F148–Hf30": 1.87}, "bonded_neighbours_Å": {"Hf30": "F148 1.87, F128 2.01, F134 2.02, F117 2.02, F139 2.04, F109 2.11", "F148": "Hf30 1.87"}, "bader_charges_e": {"Hf30": 2.91, "F148": -0.66}, "gap_eV": {"r²SCAN+rVV10": 6.04, "HSE06-D3(BJ)": 7.61}, "band_edges_from_the_vacuum_eV": {"r²SCAN+rVV10": {"highest_filled": -10.82, "lowest_empty": -4.78}, "HSE06-D3(BJ)": {"highest_filled": -11.98, "lowest_empty": -4.38}}, "dipole_e_Å": 0.0}, {"state": "the arriving gas", "is": "a molecule of TiCl₄", "lengths_Å": {"Ti161–Cl164": 2.17}, "bonded_neighbours_Å": {"Ti161": "Cl162 2.17, Cl165 2.17, Cl164 2.17, Cl163 2.17", "Cl164": "Ti161 2.17"}, "bader_charges_e": {"Ti161": 2.03, "Cl164": -0.51}, "homo_lumo_gap_eV": {"r²SCAN+rVV10": 4.07, "HSE06-D3(BJ)": 5.11}}, {"state": "the path's start", "is": "a minimum", "energy_eV": -1.04, "lengths_Å": {"Cl164–Hf30": 2.45, "Ti161–F148": 2.06, "Ti161–Cl164": 2.68, "F148–Hf30": 2.03}, "bonded_neighbours_Å": {"Hf30": "F148 2.03, F134 2.03, F128 2.05, F117 2.05, F109 2.06, F139 2.10, Cl164 2.45", "F148": "Hf30 2.03, Ti161 2.06", "Ti161": "F148 2.06, F145 2.18, Cl162 2.17, Cl163 2.18, Cl165 2.18, Cl164 2.68", "Cl164": "Hf30 2.45, Ti161 2.68"}, "bader_charges_e": {"Hf30": 2.88, "F148": -0.74, "Ti161": 2.13, "Cl164": -0.62, "sum over the atoms from the gas": 0.14}, "gap_eV": {"r²SCAN+rVV10": 3.29, "HSE06-D3(BJ)": 4.35}, "dipole_e_Å": 0.04, "other_bonds_since_the_reactants": "F145–Ti161 formed"}, {"state": "the saddle", "is": "a saddle", "energy_eV": -0.6, "lengths_Å": {"Cl164–Hf30": 2.33, "Ti161–F148": 1.91, "Ti161–Cl164": 3.82, "F148–Hf30": 2.18}, "angles_deg": {"Ti161–Cl164–Hf30": 75, "F148–Hf30–Cl164": 85, "Cl164–Ti161–F148": 53, "Hf30–F148–Ti161": 147}, "imaginary_wavenumber_per_cm": 64, "bonded_neighbours_Å": {"Hf30": "F134 2.03, F117 2.06, F109 2.06, F128 2.08, F139 2.12, F148 2.18, Cl164 2.33", "F148": "Ti161 1.91, Hf30 2.18", "Ti161": "F148 1.91, Cl165 2.15, Cl163 2.15, Cl162 2.16", "Cl164": "Hf30 2.33"}, "bader_charges_e": {"Hf30": 2.85, "F148": -0.73, "Ti161": 2.12, "Cl164": -0.59}, "gap_eV": {"r²SCAN+rVV10": 3.17, "HSE06-D3(BJ)": 4.25}, "dipole_e_Å": 0.29}, {"state": "the path's end", "is": "a minimum", "energy_eV": -0.68, "lengths_Å": {"Cl164–Hf30": 2.33, "Ti161–F148": 2.0, "Ti161–Cl164": 4.1, "F148–Hf30": 2.11}, "bonded_neighbours_Å": {"Hf30": "F134 2.04, F117 2.06, F109 2.10, F128 2.10, F148 2.11, F139 2.14, Cl164 2.33", "F148": "Ti161 2.00, Hf30 2.11", "Ti161": "F148 2.00, F150 2.12, Cl165 2.15, Cl163 2.17, Cl162 2.18", "Cl164": "Hf30 2.33"}, "bader_charges_e": {"Hf30": 2.85, "F148": -0.75, "Ti161": 2.15, "Cl164": -0.58}, "gap_eV": {"r²SCAN+rVV10": 3.12, "HSE06-D3(BJ)": 4.18}, "dipole_e_Å": 0.12, "other_bonds_since_the_reactants": "F150–Ti161 formed"}, {"state": "the surface after the step", "is": "a minimum", "lengths_Å": {"Cl164–Hf30": 2.3}, "bonded_neighbours_Å": {"Hf30": "F128 2.00, F134 2.02, F117 2.02, F139 2.04, F109 2.10, Cl164 2.30", "Cl164": "Hf30 2.30"}, "bader_charges_e": {"Hf30": 2.82, "Cl164": -0.57}, "gap_eV": {"r²SCAN+rVV10": 4.68, "HSE06-D3(BJ)": 5.77}, "band_edges_from_the_vacuum_eV": {"r²SCAN+rVV10": {"highest_filled": -9.41, "lowest_empty": -4.73}, "HSE06-D3(BJ)": {"highest_filled": -10.09, "lowest_empty": -4.32}}, "dipole_e_Å": 0.04}, {"state": "the leaving gas", "is": "a molecule of TiCl₃F", "lengths_Å": {"Ti161–F148": 1.74}, "bonded_neighbours_Å": {"F148": "Ti161 1.74", "Ti161": "F148 1.74, Cl162 2.18, Cl163 2.18, Cl165 2.18"}, "bader_charges_e": {"F148": -0.59, "Ti161": 2.13}, "homo_lumo_gap_eV": {"r²SCAN+rVV10": 4.17, "HSE06-D3(BJ)": 5.21}}]}, "structures": {"about": "Positions in Å of the reacting groups and the atoms that hold them, with the vacuum along +z. The minima and saddles are r²SCAN+rVV10's. The slab is periodic in its plane, so two bonded atoms may be printed a cell apart.", "the path's start": "Hf30 4.22 6.49 17.83; F109 5.42 6.06 16.21; F117 4.14 4.44 17.73; F128 5.87 7.65 18.16; F134 3.60 8.33 17.24; F139 2.91 6.11 16.23; F145 2.20 3.91 19.19; F148 2.39 6.46 18.71; F150 -1.01 8.33 18.84; Ti161 2.10 5.60 20.56; Cl162 -0.06 5.49 20.34; Cl163 2.55 4.20 22.17; Cl164 4.73 5.83 20.13; Cl165 2.23 7.53 21.57", "the saddle": "Hf30 4.22 6.55 17.87; F109 5.48 5.93 16.36; F117 3.93 4.52 18.07; F128 5.76 7.95 17.77; F134 3.41 8.32 17.30; F139 2.90 6.07 16.28; F145 1.48 3.83 18.58; F148 2.24 6.54 18.80; F150 -0.42 7.79 18.82; Ti161 1.23 6.37 20.41; Cl162 -0.77 5.65 20.79; Cl163 2.39 4.96 21.55; Cl164 5.03 6.43 20.05; Cl165 1.48 8.25 21.43", "the path's end": "Hf30 4.18 6.55 17.91; F109 5.49 5.93 16.39; F117 3.89 4.52 18.05; F128 5.76 7.93 17.82; F134 3.43 8.33 17.25; F139 2.91 6.06 16.26; F145 1.41 3.79 18.46; F148 2.26 6.62 18.77; F150 -0.21 7.51 18.78; Ti161 0.95 6.60 20.29; Cl162 -1.01 5.99 21.03; Cl163 2.11 5.07 21.31; Cl164 5.04 6.34 20.07; Cl165 1.44 8.41 21.33"}, "notes_on_the_results": {"doubts": ["Another proposed path, which might be lower, came to nothing in DFT. The path has a hump, at which no saddle was found.", "In the path's start a ligand has all but passed to the reacting atom, so the adsorption energy includes most of its transfer.", "At the saddle none of the step's own bonds is clearly forming or breaking: each is either well beyond a bond's length or little changed by the unstable mode, in which F150 moves most. So it's either a very loose saddle or that of another motion on the way, such as a group's turning. Values that rest on it are this path's, and a better path may lie lower."]}, "run_times": ["search for a molecule's low forms with the learned potential OrbMol-v2, 2 runs (5 atoms): 14 to 16 s each on 8 vCPUs (AMD EPYC).", "search for the step's paths with the learned potential PET-MAD and D3(BJ) (165 atoms): 8,994 s on 16 vCPUs (AMD EPYC).", "r²SCAN+rVV10 relaxation, with the learned potential PET-MAD choosing the steps, 12 runs (160 to 165 atoms): 62 to 264 s each on 16 vCPUs (AMD EPYC, Intel Xeon).", "r²SCAN+rVV10 single point, with a search for lower electronic states, 15 runs (160 to 165 atoms): 126 to 318 s each on 16 vCPUs (AMD EPYC, Intel Xeon).", "r²SCAN+rVV10 relaxation of a molecule in the DFT code, with the learned potential PET-MAD choosing the steps, 3 runs (5 atoms): 20 to 22 s each on 8 vCPUs (AMD EPYC).", "r²SCAN+rVV10 single point of a molecule in the DFT code, with a search for lower electronic states, 5 runs (5 atoms): 30 to 44 s each on 8 vCPUs (AMD EPYC).", "r²SCAN+rVV10 search for saddles and their ends in the DFT code, with the learned potential PET-MAD choosing the steps (165 atoms): 3,576 s on 16 vCPUs (AMD EPYC).", "rev-vdW-DF2 single point of a molecule in the DFT code, with a search for lower electronic states, 4 runs (5 atoms): 15 to 27 s each on 8 vCPUs (AMD EPYC).", "RPBE single point of a molecule in the DFT code, with a search for lower electronic states, 4 runs (5 atoms): 8 to 14 s each on 8 vCPUs (AMD EPYC).", "HSE06-D3(BJ) single point of a molecule in the DFT code, with a search for lower electronic states, 2 runs (5 atoms): 21 to 23 s each on 8 vCPUs (AMD EPYC).", "ωB97M-V single point of a molecule in the DFT code, with a search for lower electronic states, 2 runs (5 atoms): 53 to 58 s each on 8 vCPUs (AMD EPYC).", "rev-vdW-DF2 single point, with a search for lower electronic states, 3 runs (160 atoms): 73 to 95 s each on 16 vCPUs (AMD EPYC).", "RPBE single point, with a search for lower electronic states, 3 runs (160 atoms): 57 to 61 s each on 16 vCPUs (AMD EPYC).", "HSE06-D3(BJ) single point, with a search for lower electronic states (160 atoms): 26 s on one H100.", "ωB97M-V single point, with a search for lower electronic states, 3 runs (160 atoms): 65 to 73 s each on one H200.", "rev-vdW-DF2 single points on 4 structures in the DFT code, with a search for lower electronic states (165 atoms): 328 s on 16 vCPUs (AMD EPYC).", "RPBE single points on 4 structures in the DFT code, with a search for lower electronic states (165 atoms): 253 s on 16 vCPUs (AMD EPYC).", "HSE06-D3(BJ) single points on 4 structures in the DFT code, with a search for lower electronic states (165 atoms): 117 s on one H100.", "ωB97M-V single points on 4 structures in the DFT code, with a search for lower electronic states (165 atoms): 265 s on one H200.", "r²SCAN+rVV10 force constants by finite differences in the DFT code, 5 runs (160 to 165 atoms): 487 to 1,154 s each on 16 vCPUs (AMD EPYC).", "r²SCAN+rVV10 force constants by finite differences in the DFT code, 2 runs (5 atoms): 84 to 97 s each on 8 vCPUs (AMD EPYC).", "search for bound states with the learned potential PET-MAD and D3(BJ) (165 atoms): 461 s on 16 vCPUs (Intel Xeon).", "HSE06-D3(BJ) single point, with a search for lower electronic states, 2 runs (160 atoms): 26 to 29 s each on one H200.", "search for low forms with the learned potential PET-MAD and D3(BJ) (160 atoms): 2,476 s on 16 vCPUs (AMD EPYC).", "r²SCAN+rVV10 relaxation of a molecule in the DFT code, with the learned potential OrbMol-v2 choosing the steps, 2 runs (5 atoms): 15 to 17 s each on 16 vCPUs (AMD EPYC).", "HSE06-D3(BJ) single point of a molecule in the DFT code, with a search for lower electronic states (5 atoms): 10 s on one H100.", "ωB97M-V single point of a molecule in the DFT code, with a search for lower electronic states, 2 runs (5 atoms): 13 to 16 s each on one H200.", "HSE06-D3(BJ) single point of a molecule in the DFT code, with a search for lower electronic states (5 atoms): 14 s on one H200."]}